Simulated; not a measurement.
{"formula": "V2Cr6Mn", "space_group": "C2/m", "property": "magnetic moments under pressure", "method": {"name": "r²SCAN, from cells of slightly less and more volume with the shape and atoms relaxed, at 0 K", "program": "dft", "known_error": "In our tests of r²SCAN on three strongly magnetic metals, the net moment's fall with pressure was within 12% of the measured one in two of them, but three times too small in YFe₂, and in 29 crystals whose d ln m/d ln V was 1 or more, another meta-GGA found no magnetic order in half, and typically differed by a factor of two in the rest."}, "notes": ["r²SCAN can give V, Cr or Mn moments that are too large, or that the real metal lacks, and may then make it far too soft. In one test, on ten metals in which a third or more of the atoms were of those elements and had at least 1 μB, three bulk moduli were 24 to 43% below the measured ones, and the rest within 18%.", "The remaining notes are on the crystal's structure and ground state.", "r²SCAN puts the magnetic metals Cr, Fe and Co too low in energy beside many of their compounds, so one that has been made can seem unstable, most of all where that element is among its competing phases.", "r²SCAN can give a metal moments that are too large, or that the real one lacks, and can choose the wrong order."], "structure": {"cell": {"a": 9.385, "b": 2.958, "c": 8.898, "beta": 108.58}, "sites": [["V", "4i", 0.3354, 0, 0.7786], ["Cr", "4i", 0.0006, 0, 0.6665], ["Cr", "4i", 0.3301, 0, 0.112], ["Cr", "4i", 0.3336, 0, 0.4446], ["Mn", "2a", 0, 0, 0]], "relaxed_in": "r²SCAN", "starting_structure": "a calculated one from the Alexandria database"}, "values": {"log_moment_slope_with_log_volume": 1.77, "hydrostatic_bulk_modulus_GPa": 112}, "ground_state": {"method": "r²SCAN", "program": "dft", "energy_above_hull_meV_per_atom": 25, "magnetic_order": "antiferromagnetic"}, "notes_on_the_results": {"notes": ["With 2% less and more volume (steps of 0.02 in ln V), and the shape and atoms relaxed, in the same magnetic order, the pressure changes by +2.33 and −2.13 GPa, which is a bulk modulus of 112 GPa. Each 1% of volume changes a by 0.33%, b by 0.34% and c by 0.33%, and the angles too.", "The integral of the spin density's size, which is 2.46 μB per atom, changes by −3.62% when squeezed and by +3.45% when stretched, so d ln m/d ln V is 1.77."]}, "run_times": {"this_property": ["r²SCAN relaxation in a fixed cell, 7 runs (18 atoms, 420 k-points, spin-polarised): from 44 s (1 step) to 97 s (3 steps) on 16 vCPUs (Intel Xeon), summing to 9.3 min."]}}